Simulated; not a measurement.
{"formula": "Ta4BTe8", "space_group": "Pbam", "property": "band gap", "method": {"name": "HSE06, without phonons or spin–orbit coupling, but for the values that name the coupling", "program": "dft", "known_error": "In our tests HSE06 closed several narrow gaps, of up to 0.3 eV, and an optical one of 0.75 eV. A zero can also be false where the real crystal has a lower symmetry."}, "notes": ["The calculation keeps the crystal's symmetry, so it could miss a gap that needs orbitals or charges to order, or atoms to pair."], "values": {"band_gap_eV": 0.0, "band_gap_with_spin_orbit_eV": 0.0}, "structure": {"cell": {"a": 11.26, "b": 16.856, "c": 3.601}, "sites": [["Ta", "4g", 0.1614, 0.0746, 0], ["Ta", "4h", 0.0752, 0.9289, 0.5], ["B", "2a", 0, 0, 0], ["Te", "4g", 0.1209, 0.6721, 0], ["Te", "4g", 0.2053, 0.8278, 0], ["Te", "4h", 0.0908, 0.1902, 0.5], ["Te", "4h", 0.1926, 0.4934, 0.5]], "relaxed_in": "r²SCAN+rVV10", "starting_structure": "a measured one from the Crystallography Open Database"}, "ground_state": {"method": "r²SCAN+rVV10", "program": "dft", "energy_above_hull_meV_per_atom": 0, "band_gap_eV": 0.0, "band_gap_with_spin_orbit_eV": 0.0, "magnetic_order": "none"}, "notes_on_the_results": {"notes": ["When HSE06 is made self-consistent with spin–orbit coupling, there is still no gap."]}, "run_times": {"this_property": ["HSE06 single point with band energies, 2 runs (26 atoms, bands at 8 k-points): 81 s (12 k-points) and 99 s (24 k-points) on 32 vCPUs (AMD EPYC).", "HSE06 single point, 2 runs (26 atoms): 4.1 min (12 k-points) and 4.6 min (24 k-points) on 32 vCPUs (AMD EPYC).", "r²SCAN+SOC single point with band energies (26 atoms, 40 k-points, with a search for the band edges over many further k-points): 2.1 min on 16 vCPUs (AMD EPYC).", "HSE06+SOC single point with band energies (26 atoms, 24 k-points, bands at 2 k-points): 34 min on 8 vCPUs (Intel Xeon).", "r²SCAN single point (26 atoms, 16 k-points): 32 s on 4 vCPUs (AMD EPYC).", "r²SCAN single point (26 atoms, 168 k-points): 39 s on 16 vCPUs (AMD EPYC).", "r²SCAN single point with band energies (26 atoms, 72 k-points, bands at 97 k-points): 52 s on 16 vCPUs (AMD EPYC).", "Together these used 12 vCPU-hours."]}}